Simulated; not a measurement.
{"material": "amorphous In₉₂Zn₈ oxide", "family": "amorphous oxide semiconductors", "design": {"base": "In", "second": "Zn", "second_percent": 8, "third": null, "third_percent": 0, "fourth": null, "fourth_percent": 0}, "nominal_atomic_percent": {"In": 37.4, "O": 59.35, "Zn": 3.25}, "method": "One cell of this glass, which learned potentials quenched from the melt and DFT then relaxed. One cell's values scatter about the glass's. Springs kept the hot anions from pairing. So fast a quench leaves more disorder than a real glass has, and the composition may really crystallise or unmix. VASP then calculated the cells in r²SCAN+rVV10 at one k-point, without spin. A cell counts as relaxed if no force is over 0.15 eV/Å. A learned potential proposes how the ions follow a strain or a field, and directions in which it slides are pinned. That can leave one cell's modulus a fifth too high. The moduli are Voigt's averages, an upper bound. Neighbours are counted within 1.32 times the cation's usual distance to its three nearest anions, and their means are over the cations. The mean bond length averages each kind of bond's median. The formation energy is from the elements' crystals and molecules, whose runs had their own cutoff and k-meshes, with no correction. The electrons' responses are plain r²SCAN's. ε∞ is from our DFT code, by perturbation theory on a 3×3×3 mesh, with the cells as VASP had relaxed them. The ions' part of κ is VASP's, with Born charges from a finite field at one k-point. The spectrum is VASP's, of independent electrons on a 3×3×3 mesh, with the empty bands raised by HSE06's shift. Tauc's line is fitted where α is 30,000 to 200,000 per cm, and no gap is given where it ends well below the cells' lowest transitions. The index is at 633 nm, from our DFT code's ε∞, with that spectrum's dispersion.", "check_against_measurements": {"summary": "Against measurements on dense films and bulk glasses of oxides and oxynitrides, this method's mean error, and its root-mean-square error in a change, were: density 1% low and 5% (45 cases); Young's modulus 18% low and 21% (29 cases); index 1% high and 3% (34 cases); dielectric constant κ 3% low and 37% (76 cases); Tauc gap 13% low and 23% (31 cases, and 1 with no value). Over amorphous materials of all sorts, they were 1% high and 2% for 50 bond lengths, and 1% high and 13% for 53 coordination numbers. No formation energy or thermal conductivity was compared. Those cases had ε∞ from VASP's finite field at one k-point, so the index and κ with our DFT code's ε∞ haven't been compared with measurements.", "properties": {"density": {"bar": "met", "least_change_taken_as_resolved": "12%"}, "Young's modulus": {"bar": "missed, with an error in a change of 21% (23% among films), against a bar of 11% and 64% for predicting no change", "least_change_taken_as_resolved": "26%"}, "refractive index": {"bar": "missed, with an error in a change of 4.1% among films, against a bar of 3.5% and 19% for predicting no change", "least_change_taken_as_resolved": "7%"}, "dielectric constant κ": {"bar": "missed, with an error in a change of 37% (45% among films), against a bar of 15% and 90% for predicting no change", "least_change_taken_as_resolved": "57%"}, "mean bond length": {"bar": "missed, with an error in a change of 2.7% among films, against a bar of 2% and 22% for predicting no change", "least_change_taken_as_resolved": "4%"}, "mean coordination number": {"bar": "missed, with an error in a change of 13% (15% among films), against a bar of 10% and 69% for predicting no change", "least_change_taken_as_resolved": "17%"}}}, "atoms_in_the_cell": {"In": 38, "O": 60, "Zn": 3}, "density_g_per_cm3": 6.624, "youngs_modulus_gpa": 90.031, "mean_coordination": 5.195, "mean_bond_length_angstrom": 2.134, "formation_energy_ev_per_atom": -1.738, "static_dielectric_constant": 15.1, "refractive_index": 2.215, "bulk_modulus_gpa": 97.51, "shear_modulus_gpa": 33.441, "electronic_dielectric_constant": 4.54, "hse06_gap_between_levels_at_gamma_ev": 1.825, "failures": [], "structure_from_the_learned_potential": {"cubic_cell_side_angstrom": 11.16, "positions_angstrom": {"In": [[8.026, 4.262, 7.525], [6.252, 4.735, 4.463], [5.333, 7.274, 6.879], [11.12, 3.315, 9.201], [5.823, 9.142, 0.741], [6.906, 9.813, 5.678], [6.31, 1.072, 10.88], [2.663, 9.016, 9.728], [1.347, 2.751, 1.656], [6.285, 1.382, 3.306], [5.934, 1.956, 7.227], [9.294, 1.07, 1.644], [9.171, 1.355, 5.426], [3.343, 2.672, 4.561], [8.85, 0.486, 9.066], [1.585, 5.587, 3.234], [9.301, 6.888, 5.511], [3.665, 0.048, 2.031], [11.158, 7.572, 8.553], [7.902, 3.681, 10.797], [7.983, 7.55, 8.85], [2.437, 5.457, 10.976], [0.515, 11.145, 10.619], [5.421, 10.107, 8.604], [9.289, 4.034, 3.216], [1.043, 11.145, 7.498], [9.402, 9.419, 3.231], [1.75, 8.644, 2.046], [3.348, 1.833, 9.92], [0.246, 4.544, 5.847], [4.794, 7.695, 3.499], [9.181, 8.814, 0.108], [7.62, 6.659, 2.046], [5.185, 4.887, 9.274], [4.812, 4.276, 1.511], [0.832, 0.112, 4.161], [1.332, 8.137, 5.292], [10.564, 5.862, 0.703]], "O": [[5.137, 3.218, 3.433], [4.535, 5.727, 11.046], [5.228, 6.335, 5.098], [10.028, 3.163, 4.928], [3.963, 9.005, 1.938], [8.016, 2.451, 2.596], [2.616, 7.421, 3.752], [6.585, 3.401, 8.838], [0.647, 4.321, 10.871], [9.976, 0.368, 3.528], [6.773, 6.024, 8.145], [1.107, 9.272, 8.296], [9.448, 7.939, 7.429], [3.972, 8.45, 8.044], [1.671, 1.983, 3.588], [2.194, 4.457, 4.918], [8.654, 10.271, 1.485], [5.063, 8.947, 5.181], [3.071, 1.689, 0.793], [3.246, 3.809, 9.484], [7.285, 7.883, 10.867], [2.11, 10.222, 5.692], [0.239, 9.065, 3.786], [11.106, 1.527, 0.723], [6.604, 8.404, 2.506], [2.214, 0.263, 9.264], [3.968, 2.52, 6.547], [2.755, 4.391, 1.782], [11.133, 4.357, 2.328], [1.137, 6.823, 6.863], [8.131, 1.38, 7.345], [8.622, 4.977, 1.125], [8.379, 1.639, 10.888], [9.228, 4.109, 9.292], [10.97, 0.49, 6.007], [4.115, 5.548, 7.586], [9.978, 10.096, 9.888], [5.99, 3.113, 0.304], [5.745, 5.792, 2.55], [1.743, 10.696, 2.381], [9.607, 5.267, 6.749], [5.458, 11.109, 6.737], [1.265, 9.329, 0.091], [8.163, 5.646, 3.975], [9.89, 7.06, 10.155], [4.472, 9.795, 10.464], [6.916, 3.412, 5.921], [10.884, 1.258, 8.939], [9.543, 7.595, 1.826], [6.749, 8.752, 7.547], [1.074, 3.677, 7.532], [1.892, 6.951, 9.615], [7.465, 0.36, 4.656], [5.108, 1.136, 9.154], [11.108, 6.295, 4.546], [5.766, 0.2, 1.53], [7.128, 10.586, 9.812], [8.399, 8.611, 4.817], [1.283, 6.676, 1.35], [4.328, 0.688, 3.978]], "Zn": [[2.97, 3.936, 7.398], [3.996, 10.563, 5.488], [2.739, 6.811, 7.868]]}}, "structure_relaxed_by_dft": {"cubic_cell_side_angstrom": 11.143, "positions_angstrom": {"In": [[8.019, 4.254, 7.509], [6.261, 4.725, 4.442], [5.325, 7.258, 6.867], [11.109, 3.303, 9.194], [5.831, 9.151, 0.752], [6.896, 9.804, 5.676], [6.297, 1.08, 10.855], [2.65, 9.003, 9.699], [1.347, 2.752, 1.657], [6.27, 1.386, 3.302], [5.925, 1.946, 7.211], [9.266, 1.088, 1.638], [9.145, 1.362, 5.412], [3.343, 2.665, 4.554], [8.84, 0.473, 9.054], [1.593, 5.579, 3.239], [9.291, 6.895, 5.506], [3.647, 0.045, 2.028], [11.13, 7.54, 8.535], [7.896, 3.689, 10.778], [7.966, 7.546, 8.846], [2.434, 5.45, 10.955], [0.52, 11.127, 10.626], [5.406, 10.087, 8.597], [9.286, 4.044, 3.229], [1.012, 11.115, 7.487], [9.374, 9.417, 3.224], [1.744, 8.625, 2.042], [3.327, 1.823, 9.885], [0.254, 4.558, 5.856], [4.792, 7.685, 3.496], [9.191, 8.798, 0.108], [7.612, 6.67, 2.032], [5.176, 4.873, 9.259], [4.811, 4.284, 1.507], [0.821, 0.107, 4.148], [1.333, 8.135, 5.302], [10.556, 5.851, 0.713]], "O": [[5.127, 3.219, 3.42], [4.532, 5.732, 11.024], [5.235, 6.316, 5.091], [10.019, 3.169, 4.944], [3.956, 8.992, 1.94], [7.998, 2.467, 2.612], [2.616, 7.417, 3.764], [6.567, 3.383, 8.807], [0.646, 4.313, 10.859], [9.954, 0.385, 3.507], [6.768, 6.007, 8.135], [1.11, 9.223, 8.231], [9.429, 7.949, 7.418], [3.964, 8.429, 8.033], [1.676, 1.968, 3.581], [2.207, 4.446, 4.925], [8.64, 10.265, 1.463], [5.056, 8.929, 5.177], [3.058, 1.682, 0.78], [3.236, 3.808, 9.473], [7.279, 7.859, 10.882], [2.102, 10.214, 5.679], [0.227, 9.055, 3.799], [11.082, 1.542, 0.718], [6.608, 8.416, 2.527], [2.214, 0.226, 9.245], [3.97, 2.506, 6.536], [2.759, 4.383, 1.788], [11.125, 4.346, 2.332], [1.115, 6.77, 6.84], [8.112, 1.355, 7.333], [8.611, 4.975, 1.131], [8.366, 1.645, 10.867], [9.217, 4.09, 9.269], [10.909, 0.438, 5.995], [4.113, 5.539, 7.57], [9.978, 10.071, 9.862], [5.982, 3.126, 0.292], [5.743, 5.8, 2.538], [1.714, 10.681, 2.346], [9.597, 5.278, 6.755], [5.446, 11.086, 6.725], [1.241, 9.289, 0.079], [8.156, 5.661, 3.973], [9.872, 7.033, 10.14], [4.458, 9.77, 10.457], [6.924, 3.391, 5.895], [10.877, 1.249, 8.927], [9.549, 7.591, 1.832], [6.738, 8.735, 7.542], [1.072, 3.648, 7.52], [1.879, 6.933, 9.593], [7.447, 0.362, 4.643], [5.094, 1.125, 9.134], [11.085, 6.277, 4.526], [5.755, 0.21, 1.526], [7.118, 10.555, 9.807], [8.389, 8.617, 4.823], [1.293, 6.663, 1.35], [4.318, 0.69, 3.965]], "Zn": [[2.966, 3.933, 7.367], [3.986, 10.549, 5.473], [2.724, 6.788, 7.845]]}}, "run_times": ["melt and quench on the learned potential PET-MAD-S 1.6, 2 runs (101 atoms): 9,926 to 14,669 s each on 4 vCPUs (AMD EPYC).", "r²SCAN response to a field in our DFT code, 4 runs (101 to 103 atoms): 33 to 49 s each on one H100."]}